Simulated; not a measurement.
{"formula": "Na2Cd(SeO4)2·2H2O", "space_group": "P2_1/c", "property": "refractive index and optical absorption", "method": {"name": "r²SCAN by independent particles, moved to HSE06's gap, without excitons, local fields, phonons or spin–orbit coupling", "program": "dft", "known_error": "In our tests on 54 crystals with direct gaps over 1.2 eV, it missed the refractive index measured below the gap by 3% on average, while Abbe numbers were about a quarter too high, and absorption near the edge was often only half the measured."}, "notes": ["The remaining notes are on the crystal's structure and ground state.", "The gap in r²SCAN is typically 20 to 30% too narrow, by our tests."], "structure": {"cell": {"a": 5.96, "b": 13.264, "c": 5.804, "beta": 106.1}, "sites": [["Na", "4e", 0.422, 0.1221, 0.7565], ["Cd", "2a", 0, 0, 0], ["H", "4e", 0.1015, 0.2097, -0.003], ["H", "4e", 0.3129, 0.16, 0.182], ["Se", "4e", 0.2369, 0.6188, 0.0719], ["O", "4e", 0.023, 0.1694, 0.4908], ["O", "4e", 0.1966, 0.1476, 0.0271], ["O", "4e", 0.2553, 0.5397, 0.8564], ["O", "4e", 0.2905, 0.5541, 0.3261], ["O", "4e", 0.4461, 0.7019, 0.0902]], "relaxed_in": "r²SCAN", "starting_structure": "a measured one from the Crystallography Open Database"}, "values": {"refractive_index_at_long_wavelengths": 1.65, "electronic_permittivity": 2.72, "refractive_index_at_589_nm": 1.67, "refractive_index_at_589_nm_by_polarisation": {"at 14° from c": 1.66, "along b": 1.66, "at 30° from a": 1.68}, "birefringence_at_long_wavelengths": 0.027, "birefringence_at_589_nm": 0.027, "abbe_number": 52, "onset_of_direct_absorption_at_1_per_μm_eV": 6.0, "onset_above_band_gap_eV": 0.86, "onset_of_direct_absorption_at_10_per_μm_eV": 6.51, "direct_absorption_at_589_nm_per_μm": 0, "efficiency_of_an_ideal_solar_cell_0.5_μm_thick_by_direct_absorption_percent": 0.0}, "ground_state": {"method": "r²SCAN", "program": "dft", "energy_above_hull_meV_per_atom": 0, "magnetic_order": "none"}, "notes_on_the_results": {"notes": ["Every transition is moved up by 1.26 eV, which makes the least direct gap 5.24 eV, as in HSE06. The band gap in HSE06 is 5.14 eV, and without phonons nothing is absorbed between the two.", "The transition across r²SCAN's least direct gap, at Γ, is forbidden or nearly so: its Kane energy 2|p|²/m is under 0.01 eV. The first transition at that point whose mean Kane energy is 1 eV or more lies 1.00 eV higher.", "Direct absorption that is under 1 per μm, but can still matter in a thick piece, begins at the least direct gap of 5.24 eV.", "Some polarisation reaches 1 per μm at 5.88 eV, and at 6.09 eV all of them do, a spread of 0.21 eV. The first polarisation lies at 10° from c and the last along b, 90° apart.", "Up to 12 eV, the mean ε₂, smoothed by 0.1 eV, has peaks of 2.0 at 7.8 eV, 1.8 at 8.7 eV and 3.1 at 10.2 eV.", "The onsets share the error of HSE06's gap. In our tests on crystals other than halides to which it gave 4 to 6 eV, HSE06 missed 14 measured band gaps by 0.4 eV on average, nearly always too narrow, and 28 edges of absorption by as much, either way."]}, "run_times": {"this_property": ["HSE06 single point with band energies (38 atoms, 20 k-points, bands at 6 k-points): 47 s on 16 vCPUs (AMD EPYC).", "r²SCAN single point with independent-particle optics, 2 runs (38 atoms, 48 k-points): 24 s (1 k-point for the optics, 61 empty bands) and 6.9 min (101 empty bands, k·p interpolation between the k-points) on 16 vCPUs (AMD EPYC).", "Together these used 2.2 vCPU-hours."]}}